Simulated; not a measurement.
{"formula": "Cu2HgGeSe2S2", "space_group": "C2", "property": "point defect", "of": {"defect": "Al on Ge's site"}, "method": {"name": "HSE06 supercell at one k-point, with the atoms held where r²SCAN left them after a search in PBEsol, and corrected for its size", "program": "VASP 6.6.1, with our DFT code for the band gap and the permittivities, and pydefect 0.10.1 for the correction", "known_error": "Only two deep acceptors' levels were checked, which were 0.06 and 0.13 eV deeper than measured; those tests had no host whose gap r²SCAN closes."}, "notes": ["Charges from +1 to −1 were calculated, in a supercell of 48 atoms whose images lie 10.4 Å apart. There, at one mean-value k-point, away from Γ, VASP relaxed eight defect structures with PBEsol, and then, with r²SCAN, the best at each charge that the defect held. A relaxation stops, often at its first step in the second functional, once it is predicted to gain under 4 meV more in the first or 8 meV in the second, and that gain is counted. One that runs out of steps may have up to 50 meV left. The size correction (after Kumagai and Oba) uses a static permittivity of 13.8 to 16.2 by axis, from our DFT code's perturbation theory with r²SCAN. That functional gives this crystal a direct gap of only 0.06 eV, so the permittivity is a rough one, from a coarse k-mesh that avoids the points of high symmetry.", "A shallow level's depth isn't the hybrid's own, since the model takes its mass and permittivity from the study in r²SCAN.", "The remaining notes are on the crystal's structure and ground state.", "The ground state's two gaps alone don't show whether spin–orbit coupling has inverted the bands.", "r²SCAN puts Cu's and Ag's filled d levels too high, so such a compound's gap is typically 0.6 to 1.1 eV too narrow, and can close."], "caution": "Some of these results are doubtful; see the notes after them.", "values": {"host_band_gap_eV": 0.76, "stable_charges": [0, -1], "transition_levels": [{"charges": "0/-1", "above_valence_band_eV": 0.02, "below_conduction_band_eV": 0.74, "kind": "shallow acceptor"}]}, "structure": {"cell": {"a": 12.11, "b": 5.64, "c": 5.656, "beta": 117.1}, "sites": [["Cu", "4c", 0.2505, 0, 0.2803], ["Hg", "2a", 0, 0.5024, 0], ["Ge", "2b", 0, 0.0176, 0.5], ["Se", "4c", 0.1398, 0.7805, 0.8652], ["S", "4c", 0.1323, 0.234, 0.4036]], "relaxed_in": "r²SCAN", "starting_structure": "a calculated one from the Open Quantum Materials Database"}, "ground_state": {"method": "r²SCAN", "program": "our DFT code", "energy_above_hull_meV_per_atom": 19, "magnetic_order": "none"}, "notes_on_the_results": {"notes": ["VASP then ran HSE06 on two of the defect's structures and on the perfect cell, with the atoms held. Those are the states that were stable in r²SCAN or might become so, and the hybrid hasn't tested any other charge. The valence-band top is the perfect cell's highest level, moved by r²SCAN's step from its k-point to the true top, and the gap of 0.8 eV is HSE06's by our DFT code. Spin–orbit coupling is left out, and may narrow that gap by up to a few tenths of an eV.", "As the Fermi level rises through the gap, the defect's charge goes from 0 to −1. (0/−1) is shallow: no deeper state of its hole was found, and a hydrogen-like model with a calculated band mass of 0.37 free-electron masses binds it by roughly 0.021 eV. No positive state was found to be stable in the gap.", "Counting from the valence-band top, the study from r²SCAN's energies, in the same gap, has (0/−1) shallow, about 0.021 eV from the valence-band top by a hydrogen-like model.", "At a charge of −1, it has 2 S at 2.26 Å and 2 Se at 2.40 Å, where Ge had 2 S at 2.27 Å and 2 Se at 2.39 Å.", "In HSE06 some of the charge is in a band at a charge of 0, so that state is left out.", "These further numbers aren't settled. A state at a charge of 0 isn't counted, since some of the charge is in a band. If it is counted, then by HSE06's own states, at 0 and −1, (0/−1) lies 0.08 eV above the valence-band top. The energy of so spread a hole depends on the cell. At its one k-point, the perfect crystal's highest filled level lies 0.19 eV below the valence-band top, and the hole gains up to 0.13 eV by exchange with itself.", "With so narrow a gap in r²SCAN the bands are far from parabolic, so the band mass is rough, and so is a shallow level's depth. Only the nearest neighbours are listed, so longer bonds may be left out."]}, "run_times": {"this_property": ["Our DFT code, r²SCAN single point (8 atoms, 60 k-points): 12 s on 4 vCPUs (AMD EPYC).", "Our DFT code, HSE06 single point with band energies, 2 runs (8 atoms, 5×5×5 k-mesh): 2.3 min (bands at 1 k-point) and 3.5 min (bands at 5 k-points) on 16 vCPUs (AMD EPYC).", "Our DFT code, HSE06 single point (8 atoms, 5×5×5 k-mesh): 1.7 min on 16 vCPUs (AMD EPYC).", "Our DFT code, r²SCAN single point with band energies (8 atoms, 5×5×5 k-mesh, bands at 4 k-points): 12 s on 4 vCPUs (AMD EPYC).", "Our DFT code, r²SCAN DFPT permittivity and Born charges with their ground state (8 atoms, 48 k-points): 2.6 min on 16 vCPUs (AMD EPYC).", "Our DFT code, r²SCAN DFPT Γ-point phonons with their ground state (8 atoms, 48 k-points): 14 min on 16 vCPUs (AMD EPYC).", "pydefect, finite-size charge corrections, 8 runs: 2 to 3 s each on 4 vCPUs (AMD EPYC), summing to 18 s.", "Its runs, timed or not, include those on the perfect crystal, and the semilocal search for the defect's structures."]}}